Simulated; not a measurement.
{"material": "amorphous Si₅₀Mg₂₇Al₂₃ oxide", "nominal_atomic_percent": {"Al": 8.8, "Mg": 10.33, "O": 61.76, "Si": 19.12}, "how_its_cells_were_made": "The learned potential PET-MAD-S 1.6 cooled 6 melts of about 99 atoms (starting temperature 3800 to 4200 K) at 83 to 92 K/ps, with its pressure corrected to DFT's, to 45% of their starting temperature, and then to 300 K in a few ps. VASP, in r²SCAN+rVV10 without spin, then relaxed each glass's atoms and volume at 0 K. Springs kept the hot anions from pairing. So fast a quench leaves more disorder than a real glass has, and the composition may really crystallise or unmix.", "cell": "Number 4 of 6. One cell's values scatter about the glass's.", "atoms_in_the_cell": {"Al": 8, "Mg": 10, "O": 60, "Si": 19}, "structure": {"method": "A learned potential's quench, last relaxed in r²SCAN+rVV10 by our DFT code.", "cubic_cell_side_angstrom": 10.611, "positions_angstrom": {"Al": [[3.82, 4.59, 8.3], [9.11, 2.92, 3.56], [9.13, 9.73, 6.63], [5.96, 8.48, 10.29], [0.23, 9.7, 10.33], [10.25, 5.87, 2.24], [7.97, 2.88, 7.99], [2.48, 5.49, 0.41]], "Mg": [[1.77, 0.96, 2.38], [8.16, 0.68, 0.0], [3.97, 8.88, 1.86], [6.62, 5.93, 8.71], [2.69, 2.37, 9.98], [1.31, 9.08, 7.11], [4.88, 4.58, 3.16], [0.82, 3.94, 8.38], [7.12, 4.72, 5.73], [8.66, 4.27, 10.51]], "O": [[3.62, 0.23, 1.9], [0.11, 7.5, 1.91], [4.34, 7.74, 3.7], [4.31, 2.93, 8.05], [2.39, 4.67, 7.06], [9.85, 1.37, 3.32], [2.49, 6.35, 4.86], [5.68, 7.83, 8.59], [4.61, 2.36, 3.2], [9.43, 6.63, 8.93], [4.8, 5.75, 7.32], [5.49, 0.58, 7.65], [5.99, 8.74, 1.54], [9.73, 2.57, 7.77], [2.5, 4.44, 9.59], [6.91, 8.17, 3.96], [1.57, 9.27, 9.23], [7.24, 7.19, 10.29], [1.44, 1.94, 8.55], [4.31, 2.71, 0.27], [1.48, 2.37, 1.1], [6.65, 2.92, 6.72], [3.92, 5.13, 1.42], [7.72, 4.31, 8.87], [5.05, 5.05, 9.69], [0.96, 4.21, 4.95], [9.1, 5.98, 0.83], [4.41, 1.77, 5.7], [9.94, 3.87, 2.29], [7.4, 2.85, 3.26], [3.52, 4.0, 4.65], [10.08, 0.59, 9.76], [2.41, 8.88, 5.56], [10.51, 3.82, 10.21], [8.64, 10.43, 5.14], [10.57, 0.03, 7.26], [9.95, 6.05, 3.98], [2.25, 8.42, 2.96], [4.08, 8.74, 10.45], [8.24, 2.52, 0.72], [5.69, 10.46, 3.44], [6.2, 4.09, 1.41], [0.94, 9.96, 1.33], [3.19, 7.82, 8.0], [9.92, 8.14, 6.8], [5.2, 7.91, 6.01], [1.19, 5.06, 1.51], [7.62, 1.4, 8.82], [10.27, 5.56, 6.7], [8.2, 10.03, 2.54], [7.76, 6.29, 6.86], [6.18, 1.31, 1.43], [5.93, 5.71, 4.44], [10.58, 9.52, 3.69], [7.72, 9.66, 7.57], [9.44, 8.7, 10.51], [2.18, 7.06, 10.44], [6.65, 10.05, 9.91], [8.96, 3.9, 5.06], [2.22, 1.61, 4.13]], "Si": [[3.55, 2.33, 4.49], [9.25, 6.72, 7.31], [5.23, 2.08, 7.06], [8.85, 7.21, 10.37], [6.81, 0.04, 8.41], [7.01, 2.68, 1.72], [4.86, 4.17, 0.41], [10.17, 5.0, 5.15], [4.95, 0.94, 2.43], [0.47, 3.6, 1.09], [6.73, 9.35, 2.85], [2.81, 8.23, 9.57], [10.6, 1.29, 8.33], [2.36, 4.86, 5.46], [2.83, 7.89, 4.43], [4.69, 7.36, 7.45], [0.73, 8.79, 2.47], [9.3, 10.52, 3.7], [5.69, 7.32, 4.59]]}}, "density": {"method": "The volume that VASP's r²SCAN+rVV10 gave after the learned potential's quench.", "known_error": "It was 4% from the measured density (root mean square) in 45 oxide glasses and dense films.", "g_per_cm3": 2.71}, "thermal_conductivity": {"method": "Calculated by the harmonic theory of Allen and Feldman, in r²SCAN+rVV10 without spin, by our plane-wave PAW DFT code. That relaxed the cell's atoms again at its volume, to 0.003 eV/Å, and found its force constants by perturbation theory, at 500 eV and Γ. They were interpolated to 4×4×4 wavevectors, with the long-ranged forces of the Born charges. A mode's diffusivity sums its couplings to the others by the heat flux, and we gave that sum's delta function a Gaussian's standard deviation of 1.5 meV, which is four spacings of the lower half of the modes. The modes have Bose–Einstein statistics, and the structure is frozen at every temperature. Anharmonicity, the long free paths of sound waves, any electrons' heat and a film's interfaces are left out.", "known_error": "It usually reads low, and it failed its check on films. For about 55 bulk oxide glasses at room temperature, it gave a median 0.8 of the measured value, and 0.65 to 1.1 for eight in ten. About a quarter of those were measured as diffusivities, which we multiplied by our own heat capacities. For 19 oxide and nitride films the median was 0.8 too, but that range was 0.5 to 1.6, and it predicted the changes between one laboratory's films no better than assuming none. In–Zn and In–Ga–Zn oxides read 0.45 to 0.75, and no oxide of Hf or Zr could be checked. Other temperatures are nearly unchecked, and the cold values can be much lower still, as Si₃N₄'s was at 100 K.", "at_300_k_w_per_m_k": 1.04, "along_x_y_and_z_at_300_k_w_per_m_k": [1.06, 1.04, 1.04], "by_temperature_w_per_m_k": {"100 K": 0.484, "150 K": 0.701, "200 K": 0.854, "250 K": 0.964, "300 K": 1.04, "400 K": 1.15, "500 K": 1.21, "600 K": 1.25}}, "dielectric_response": {"method": "Perturbation theory in r²SCAN+rVV10 by our DFT code, on a shifted 2×2×2 mesh, with the ions' part from the harmonic modes at Γ. One soft mode can dominate that part in a cell.", "known_error": "These weren't themselves checked against measurements. In 356 oxide cells both constants were a median 2% above those of a method in VASP, whose static constant erred by about 25% against measured oxides. That one was 1.6 to 1.8 times too high for five of nine films with much La or Zr, and only 0.4 to 0.6 of the four highest measured constants, those of Nb₂O₅, SrTa₂O₆, LaLuO₃ and a bismuth borate.", "electronic_dielectric_constant": 2.49, "static_dielectric_constant": 6.28, "mean_born_charges_e": {"Al": 2.72, "Mg": 2.07, "O": -1.69, "Si": 3.09}}, "run_times": ["r²SCAN+rVV10 relaxation, perturbation theory with a field and Allen–Feldman sums in our DFT code (97 atoms): 351 s on 16 vCPUs (AMD EPYC)."]}